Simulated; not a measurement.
{"formula": "Sr2MgTeO6", "space_group": "Fm-3m", "property": "spin–orbit splittings at the band edges", "method": {"name": "r²SCAN with spin–orbit coupling", "program": "dft", "known_error": "In our tests on 11 semiconductors with no atom heavier than tellurium, r²SCAN's split-off energies were typically 5% under the measured ones (in Carrier and Wei, arXiv:cond-mat/0403409), while its gaps are usually too narrow, and its spin splittings have had only one test against measurement (Sakano et al., arXiv:1205.3005)."}, "notes": ["The bands, and so the gap, were made self-consistent with spin–orbit coupling, with no atom moved.", "The crystal has an inversion, which with time reversal keeps every level twofold, so no band's spins are split.", "The remaining notes are on the crystal's structure and ground state.", "The gap in r²SCAN is typically 20 to 30% too narrow, by our tests."], "values": {"r²SCAN_gap_without_the_coupling_eV": 3.44, "r²SCAN_gap_with_the_coupling_eV": 3.44, "valence_top_at": "Γ", "conduction_bottom_at": "Γ", "valence_split_off_energy_eV": 0.018, "valence_spin_splitting_meV": 0, "valence_spin_splitting_coefficient_α_eV_Å": 0, "conduction_spin_splitting_meV": 0, "conduction_spin_splitting_coefficient_α_eV_Å": 0}, "structure": {"cell": {"a": 7.922}, "sites": [["Sr", "8c", 0.25, 0.25, 0.25], ["Mg", "4a", 0, 0, 0], ["Te", "4b", 0.5, 0.5, 0.5], ["O", "24e", 0.2585, 0, 0]], "relaxed_in": "r²SCAN", "starting_structure": "a calculated one from the Open Quantum Materials Database"}, "ground_state": {"method": "r²SCAN", "program": "dft", "energy_above_hull_meV_per_atom": 0, "magnetic_order": "none"}, "notes_on_the_results": {"notes": ["Without the coupling, the valence edge at Γ is a threefold level. With it, the edge there is fourfold, counting spins, and a twofold level lies 18 meV lower, which is the split-off energy.", "Without the coupling, the conduction edge isn't a threefold level that lies clear of the other bands, so it gets no split-off energy."]}, "run_times": {"this_property": ["r²SCAN+SOC single point with band energies (10 atoms, 4×4×4 k-mesh, with a search for the band edges over many further k-points): 8 s on 16 vCPUs (AMD EPYC)."]}}